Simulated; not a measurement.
{"step": "Ru(acac)2(CO)2* → Ru(CH3C(O)CHC(CH2)O)(acac)(CO)2* + H*", "covered_by": "NH*, 6 in the cell, or 3.8 a nm²", "abbreviations": {"acac": "acetylacetonate, C5H7O2"}, "face": "Ru(0001)", "about": "Part of a network of reactions for the thermal atomic layer deposition of Ru on itself. The slab was cut from the crystal at rev-vdW-DF2's lattice (a = 2.711, c = 4.276 Å), and is 6.4 Å thick, with its lowest 50% of atoms held. In rev-vdW-DF2's tests of this slab with Cl, CO and an adatom, a finer k-mesh than the energies' moved an energy of adsorption by up to 0.01 eV (0.5%), a wider cell (where the site was the same) by 0.01 eV (0.6%), and more held layers by 0.07 eV (3.3%), where the percentages are of those energies' mean size.", "method": "Plane-wave PAW DFT in our DFT code. rev-vdW-DF2 made the structures and vibrations, from starts that learned potentials proposed, and r²SCAN+rVV10, optB88-vdW and RPBE are single points on those structures. optB88-vdW is close kin to rev-vdW-DF2, so their agreement shows little. RPBE has no dispersion, so it binds large fragments too weakly, to the slab and to each other. A star marks what is adsorbed. Energies are electronic, with no zero-point energy unless they say so. PET-MAD ran with D3 dispersion. The slab is Ru100, with its lowest 50 atoms held, in a cell of 1.59 nm² by 27.5 Å, with a dipole correction. Its k-mesh is 2×2 shifted for structures and 3×3 shifted for energies, which are extrapolated from a Gaussian smearing of 0.2 eV. Each energy had a search for lower electronic states. rev-vdW-DF2's also tested for a magnet, and the other methods have spin only where it found one. In a bond or a structure the slab's atoms are marked (s) and the layer's (l), and z is from the slab's highest atom under the layer alone. Atoms count as bonded within 1.22 times the sum of their covalent radii plus 0.1 Å, and hollows of different stacking aren't told apart. Wavenumbers are with the slab held still, so by the reduced mass the stretch of a bond to one of its atoms is too low, by up to about half where that atom is much the lighter. The layer is held still too, so the stretch of a heavy atom's bond to one of its light atoms can be several times too low. The layer's copies are spectators, and whatever the equation names is added to them. Every structure has that same count, which stay whole on the slab but are arranged anew, and its energy is taken against the layer alone, as its own search arranged it, which needn't be the lowest way. What is added can squeeze the spectators into the rest of a small cell, which can cost more than on a wide face at this coverage. Only a metal atom that is added, bare or in a complex, may bond to spectators, and not if one of its ligands is their like. Any other bond to one counts as another species, and so as another step. Whether such a layer would form, or last at a process's temperature, isn't tested here. Each reactant and product is at its lowest found, in a cell of its own with the whole layer. But Ru(acac)2(CO)2* was sought by landing the free molecule, so a lower form may lie behind a barrier. A path may pass through such a form, and the values still count from the given one.", "the_layer_alone_in_rev-vdW-DF2": {"copies_by_their_bonds": {"N to 3 Ru": 6}}, "search": "The learned potential PET-MAD began 18 scans and 40 guesses with the bonds half made, tried tops in 64 further arrangements of the spectators, and refined the lowest. DFT tried 3 of its lowest paths, and a lower one may exist. Moves between sites, of the spectators too, are taken to be faster than the step.", "known_errors": ["Against 15 barriers of small molecules on Ru, Rh, Ir and NiAl, derived from measurements (three are those of functionals that match molecular beams, one of them RPBE), the mean absolute error was 0.41 eV (46% of the mean size) in rev-vdW-DF2, 0.50 (55%) in r²SCAN+rVV10, 0.35 (39%) in optB88-vdW and 0.16 (18%) in RPBE. On average rev-vdW-DF2 put the 7 from the gas 0.56 eV (77%) too low, the 5 splittings on the surface 0.29 eV (31%) too low and the 3 recombinations 0.28 eV (22%) too high. In rev-vdW-DF2, 29 differences between them of over 0.2 eV (0.87 on average) were 58% off, and 86% had the right sign. So rev-vdW-DF2 missed our pass mark (0.2 eV and 25%, with differences under 50% off and 85% right in sign). RPBE met it. Trends between faces are barely tested. No measured case had a halogen, a precursor or a large ligand, or was on Mo or a silicide.", "In all 26 whole reactions that were checked against tabulated enthalpies (of metal halides, carbonyls and RuO₄), all four methods put the way from the gaseous precursor to the film too far uphill, by a mean 1.6 to 1.9 eV a molecule (47% to 57% of the mean size). Their spread doesn't show this error, and how it's shared among the steps is unknown.", "That check is of clean faces. Among spectators only two values were checked, water's binding among O on Ru and CO's barrier to burning among O on Rh (with 0.44 of a layer, against the measured 0.5), and the mean absolute error was 0.18 eV (20% of the mean size) in rev-vdW-DF2, 0.33 (37%) in r²SCAN+rVV10, 0.18 (21%) in optB88-vdW and 0.27 (30%) in RPBE. These are too few for a pass.", "A lower arrangement may exist. A fragment that is no step's reactant has seldom had such a start.", "Of 161 random states and tops on covered faces, a search twice as long from another seed found one lower by over 0.1 eV for 29 (18%), by 1.12 eV at most, and only a higher one for 25. It found one for 1 of the 2 that had none.", "In 14 random cases with no spin in the narrower cells, VASP's r²SCAN+rVV10 gave the saddles' heights over their two ends within 0.008 eV of this program's on average (1.0% of their mean size), and 0.04 eV at worst."], "outcome": "The top is a saddle that was converged on DFT's forces, with a negative curvature along its mode. DFT relaxations from its two sides gave the structures before and after it. Those could stop at 0.05 eV/Å, so either may be a shelf and no true minimum.", "top_above_the_reactants_eV": {"covered": {"rev-vdW-DF2": 0.18, "r²SCAN+rVV10": 0.05, "optB88-vdW": 0.23, "RPBE": 0.21, "range": "0.18 eV, 107% of their mean size (0.18 eV without RPBE)"}, "clean": {"rev-vdW-DF2": 0.04, "r²SCAN+rVV10": 0.05, "optB88-vdW": 0.07, "RPBE": 0.06}}, "top_above_the_free_molecule_eV": {"covered": {"rev-vdW-DF2": -2.14, "r²SCAN+rVV10": -2.85, "optB88-vdW": -2.04, "RPBE": 1.41, "range": "4.26 eV, 202% of their mean size (0.81 eV without RPBE)", "signs": "differ, but only by RPBE's"}, "clean": {"rev-vdW-DF2": -2.84, "r²SCAN+rVV10": -3.65, "optB88-vdW": -2.69, "RPBE": 0.58}}, "rise_of_the_top_from_the_clean_face_eV": {"rev-vdW-DF2": 0.7, "r²SCAN+rVV10": 0.8, "optB88-vdW": 0.65, "RPBE": 0.82, "range": "0.17 eV, 23% of their mean size (0.15 eV without RPBE)", "signs": "agree"}, "rates": {"about": "By transition-state theory, at kT/h over the highest in free energy of the top and the two sides, with no tunnelling, diffusion or count of equivalent paths. Where two fragments meet, a constant is per site, and is to be multiplied by both coverages. The adsorbate's atoms vibrate harmonically on a rigid slab, with imaginary modes and those under 50 cm⁻¹ raised to that, which understates the entropy of what is loosely bound. They leave out the layer's own vibrations and the entropy of its arrangements. The products apart have no energy here, so no rise to them is counted.", "°C": [200, 300, 400], "forward": {"rev-vdW-DF2_zero_point_change_to_the_top_eV": -0.13, "rev-vdW-DF2_prefactor_over_the_top_at_300_°C_per_s": "3.8e+13", "log10_rate_constant_per_s": {"rev-vdW-DF2": [13.0, 13.1, 13.1], "r²SCAN+rVV10": [13.0, 13.1, 13.1], "optB88-vdW": [12.5, 12.8, 12.9], "RPBE": [12.7, 12.9, 13.0], "range": [0.5, 0.3, 0.2], "range_without_RPBE": [0.5, 0.3, 0.2]}}, "from_the_gas": {"about": "Of an ideal gas that is trapped at every collision, and then either leaves or takes this step, on 15 sites a nm². It assumes a free way to where the path begins, which may be a ready hole in the layer, so the real chance may be orders of magnitude lower.", "collisions_per_site_and_s_at_10_Pa": [4300.0, 3900.0, 3600.0], "log10_chance_per_collision_if_the_way_in_is_free": {"rev-vdW-DF2": [0.0, 0.0, 0.0], "r²SCAN+rVV10": [0.0, 0.0, 0.0], "optB88-vdW": [0.0, 0.0, 0.0], "RPBE": [-21.6, -19.2, -17.5], "range": [21.6, 19.2, 17.5], "range_without_RPBE": [0.0, 0.0, 0.0]}}}, "in_rev-vdW-DF2": {"apart": {"Ru(acac)2(CO)2*": "Ru to 2 Ru; C to 1 Ru (×3); O to 1 Ru (×3); C to 3 Ru"}, "along_the_path": {"before": {"eV_against_the_top_on_the_structures_mesh": -0.18, "parting_C11–H12_Å": 1.11, "bonded": "Ru to 1 Ru; C to 1 Ru (×2); O to 1 Ru (×3); C to 2 Ru"}, "top": {"eV_against_the_top_on_the_structures_mesh": 0.0, "parting_C11–H12_Å": 1.41, "bonded": "Ru to 1 Ru; O to 1 Ru (×3); C to 1 Ru (×4); H to 1 Ru"}, "after": {"eV_against_the_top_on_the_structures_mesh": -0.54, "parting_C11–H12_Å": 2.26, "bonded": "Ru to 1 Ru; O to 1 Ru (×3); C to 1 Ru (×2); H to 3 Ru; C to 2 Ru"}}, "at_the_top": {"bonds_to_the_slab_Å": {"Ru1–Ru(s)": [2.93], "O7–Ru(s)": [2.1], "C8–Ru(s)": [2.2], "C10–Ru(s)": [2.48], "C11–Ru(s)": [2.32], "H12–Ru(s)": [1.72], "O15–Ru(s)": [2.12], "C32–Ru(s)": [1.92], "O33–Ru(s)": [2.34]}, "own_bonds_Å": {"C2–C6": 1.5, "Ru1–O7": 2.12, "C6–O7": 1.36, "C6–C8": 1.42, "C8–C10": 1.45, "C10–C11": 1.46, "Ru1–O15": 2.14, "C10–O15": 1.35, "C16–C20": 1.51, "Ru1–O21": 2.09, "C20–O21": 1.28, "C20–C22": 1.4, "C22–C24": 1.41, "C24–C25": 1.51, "Ru1–O29": 2.06, "C24–O29": 1.28, "Ru1–C30": 1.83, "C30–O31": 1.16, "Ru1–C32": 2.13, "C32–O33": 1.22}, "bader_charge_e": -1.13, "bader_charges_e": {"Ru1": 1.23, "C2": 0.0, "C6": 0.52, "O7": -1.05, "C8": -0.09, "C10": 0.52, "C11": -0.1, "O15": -1.08, "C16": 0.02, "C20": 0.75, "O21": -1.09, "C22": -0.06, "C24": 0.75, "C25": 0.02, "O29": -1.06, "C30": 0.93, "O31": -1.13, "C32": 0.58, "O33": -1.11}, "work_function_eV": {"the_layer_alone": 4.18, "with_it": 3.48}, "wavenumbers_cm-1": "778i 30 42 47 57 60 72 76 89 98 108 113 115 139 157 191 192 207 216 235 241 245 253 260 272 288 294 313 336 372 386 408 424 429 439 458 501 530 539 544 557 573 589 597 621 647 670 675 767 780 843 874 881 927 933 977 984 1001 1009 1014 1015 1069 1080 1107 1185 1219 1256 1269 1283 1341 1344 1346 1375 1391 1398 1417 1418 1421 1427 1449 1452 1512 1535 1549 1706 1947 2803 2921 2941 2949 2971 3004 3006 3027 3050 3051 3051 3056 3107", "to_the_nearest_spectators_Å": ["H27–H(l) 2.30", "H9–N(l) 2.80", "H4–N(l) 2.93"], "structure_Å": "Ru1 0.00 0.00 2.78; C2 4.13 0.41 2.72; H3 3.80 0.75 3.72; H4 4.99 -0.27 2.82; H5 4.45 1.32 2.17; C6 2.95 -0.27 2.08; O7 1.88 0.55 1.94; C8 2.90 -1.70 2.09; H9 3.77 -2.20 2.53; C10 1.70 -2.50 1.98; C11 1.73 -3.92 2.31; H12 1.60 -4.98 1.38; H13 0.83 -4.24 2.84; H14 2.66 -4.24 2.80; O15 0.48 -1.91 1.92; C16 2.20 -1.84 6.08; H17 2.62 -0.93 6.52; H18 2.99 -2.29 5.46; H19 1.92 -2.54 6.88; C20 1.03 -1.48 5.20; O21 1.30 -0.63 4.28; C22 -0.22 -2.08 5.42; H23 -0.29 -2.79 6.24; C24 -1.39 -1.82 4.69; C25 -2.66 -2.57 5.04; H26 -3.53 -1.91 4.91; H27 -2.79 -3.41 4.34; H28 -2.63 -2.98 6.06; O29 -1.54 -1.00 3.72; C30 -0.27 1.64 3.54; O31 -0.39 2.68 4.04; C32 -1.76 0.54 1.69; O33 -2.89 0.70 2.12; Ru(s) -0.79 0.69 0.04; Ru(s) 1.87 0.71 -0.15; Ru(s) 3.24 -1.58 -0.08; Ru(s) 1.88 -3.99 0.00; Ru(s) 0.51 -1.65 -0.18; Ru(s) -3.52 0.71 -0.14; H(l) -2.15 -3.16 2.15; N(l) 5.95 -3.29 1.16; N(l) 7.39 -0.79 1.21"}}, "notes": ["In RPBE the reactant lies above the free molecule at this structure, so barriers and rates from that state mean little there."], "doubts": ["The barrier to getting through the layer from the gas has no estimate here, and may be what limits this step."], "run_times": ["a search for a fragment's layers with the learned potential PET-MAD (162 atoms): 2,599 s on 16 vCPUs (AMD EPYC).", "anneals by molecular dynamics, and relaxations with a learned potential, and not DFT (112 atoms): 93 s on one shared H100.", "relaxations with a learned potential, and not DFT (112 atoms): 1 s on one shared H100.", "rev-vdW-DF2 relaxation of a slab in our DFT code, 4 runs (112 atoms): 84 to 139 s each on 16 vCPUs (AMD EPYC).", "rev-vdW-DF2 single point on a slab in our DFT code, with a search for lower electronic states, 3 runs (112 atoms): 53 to 820 s each on 16 vCPUs (AMD EPYC).", "a search for a fragment's poses with the learned potential PET-MAD (133 atoms): 1,183 s on 16 vCPUs (AMD EPYC).", "a search for a step's saddles with the learned potential PET-MAD, 2 runs (133 to 145 atoms): 870 to 2,825 s each on 16 vCPUs (AMD EPYC, Intel Xeon).", "a search for a fragment's poses among spectators with the learned potential PET-MAD (145 atoms): 793 s on 16 vCPUs (AMD EPYC).", "rev-vdW-DF2 search for a saddle and its ends in our DFT code, with the learned potential PET-MAD choosing the steps (145 atoms): 4,270 s on 16 vCPUs (Intel Xeon).", "r²SCAN+rVV10 single point on a slab in our DFT code, with a search for lower electronic states, 2 runs (112 to 145 atoms): 317 to 673 s each on 16 vCPUs (AMD EPYC).", "optB88-vdW single point on a slab in our DFT code, with a search for lower electronic states, 2 runs (112 to 145 atoms): 142 to 661 s each on 16 vCPUs (AMD EPYC, Intel Xeon).", "RPBE single point on a slab in our DFT code, with a search for lower electronic states, 2 runs (112 to 145 atoms): 80 to 370 s each on 16 vCPUs (AMD EPYC, Intel Xeon).", "a run of our DFT code that needed more memory (145 atoms): 469 s on 16 vCPUs (Intel Xeon).", "rev-vdW-DF2 single point on a slab in our DFT code, with a search for lower electronic states (145 atoms): 491 s on 32 vCPUs (AMD EPYC).", "rev-vdW-DF2 force constants of an adsorbate by finite differences in our DFT code, 6 runs (145 atoms): 1,342 to 5,779 s each on 16 vCPUs (AMD EPYC, Intel Xeon)."]}